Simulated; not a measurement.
{"material": "amorphous Co₈₀Ta₂₀", "nominal_atomic_percent": {"Co": 80.0, "Ta": 20.0}, "how_its_cells_were_made": "The learned potential PET-OMat-S 1.0 cooled 4 melts of about 100 atoms (starting temperature 2000 to 2100 K) at 16 to 48 K/ps, with its pressure corrected to DFT's, to 45% of their starting temperature, and then to 300 K in a few ps. VASP, in r²SCAN at one k-point, with collinear spin from a ferromagnetic start, then relaxed each glass's atoms and volume at 0 K. So fast a quench leaves more disorder than a real glass has, and the composition may really crystallise or unmix.", "cell": "Number 2 of 4. One cell's values scatter about the glass's.", "atoms_in_the_cell": {"Co": 80, "Ta": 20}, "structure": {"method": "A learned potential's quench, relaxed in r²SCAN by VASP.", "cubic_cell_side_angstrom": 10.692, "positions_angstrom": {"Co": [[7.51, 3.33, 5.51], [4.73, 3.14, 1.18], [7.67, 4.56, 1.12], [3.04, 8.36, 5.89], [9.4, 4.0, 7.55], [2.21, 6.34, 6.65], [6.52, 9.13, 9.66], [0.9, 7.95, 7.62], [8.0, 0.98, 10.08], [10.55, 9.43, 2.04], [8.8, 5.31, 5.21], [9.84, 7.48, 0.77], [6.34, 7.33, 3.56], [1.68, 1.57, 5.37], [6.62, 6.26, 5.84], [2.91, 10.38, 4.41], [3.82, 0.03, 6.56], [2.16, 4.65, 8.15], [7.9, 10.18, 5.94], [6.53, 4.8, 3.89], [3.27, 7.13, 0.89], [2.82, 7.13, 8.99], [8.86, 6.56, 7.19], [1.78, 0.85, 7.67], [10.12, 7.33, 3.36], [9.24, 8.01, 9.16], [6.2, 10.64, 7.82], [9.6, 8.9, 6.79], [8.81, 5.55, 9.56], [0.25, 5.15, 6.28], [4.53, 3.99, 8.12], [0.82, 2.95, 7.27], [0.1, 5.11, 3.79], [10.16, 0.72, 6.43], [10.66, 7.34, 5.54], [8.1, 9.45, 0.57], [1.4, 5.81, 10.57], [2.66, 2.51, 9.33], [0.12, 4.01, 9.56], [6.02, 0.61, 5.32], [0.76, 1.03, 1.32], [7.24, 8.42, 7.26], [8.49, 1.27, 4.61], [6.82, 6.82, 8.65], [3.61, 1.16, 0.56], [10.05, 10.34, 10.59], [0.18, 9.98, 8.4], [1.81, 0.23, 10.05], [5.13, 4.02, 5.7], [5.07, 7.08, 10.1], [9.62, 9.65, 4.4], [1.56, 3.15, 0.59], [5.72, 8.46, 1.56], [1.28, 7.26, 2.04], [4.09, 1.88, 4.91], [0.52, 2.9, 2.95], [5.48, 2.06, 7.01], [0.19, 6.09, 8.59], [6.9, 10.01, 3.51], [4.09, 0.56, 8.86], [8.3, 3.31, 9.73], [0.49, 0.54, 3.7], [8.2, 7.81, 5.0], [4.27, 3.96, 3.46], [7.19, 2.38, 1.15], [1.87, 6.57, 4.37], [3.2, 2.55, 6.99], [8.54, 10.16, 8.47], [10.15, 2.96, 5.32], [1.25, 8.85, 3.93], [9.65, 2.58, 0.85], [2.55, 9.42, 8.19], [2.23, 9.93, 1.88], [8.3, 6.07, 2.88], [4.75, 8.72, 8.1], [8.29, 8.48, 2.6], [6.17, 4.86, 10.08], [4.63, 10.58, 2.9], [4.36, 6.13, 4.69], [1.13, 9.84, 6.05]], "Ta": [[3.66, 8.06, 3.17], [2.39, 4.06, 5.16], [3.66, 4.85, 10.24], [7.47, 7.0, 0.43], [3.88, 9.34, 10.64], [8.02, 1.76, 7.38], [5.29, 5.7, 1.9], [8.72, 3.49, 3.23], [10.19, 5.03, 1.24], [2.42, 4.94, 2.29], [8.78, 0.66, 2.18], [6.11, 2.17, 3.35], [5.49, 8.77, 5.51], [2.83, 1.89, 2.82], [6.95, 4.47, 7.7], [10.43, 1.65, 9.17], [4.61, 6.3, 7.38], [6.03, 0.29, 0.9], [1.12, 8.42, 10.34], [5.73, 2.39, 9.55]]}}, "density": {"method": "The volume that VASP's r²SCAN gave after the learned potential's quench.", "known_error": "Against 31 measured amorphous metals it was 3% high on average, and its root-mean-square error in a change was 9%.", "g_per_cm3": 11.3}}